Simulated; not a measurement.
{"film": "amorphous InGaZnO₄ of low density (5.24 g/cm³)", "defect": "one H in an oxygen vacancy", "method": "Plane-wave PAW DFT in VASP 6.6.1, with the potentials In_d, Ga_d_GW, Zn, O and H, at 450 eV, in a periodic amorphous cell of about 72 metal atoms, made self-consistent at the one k-point (¼, ¼, ¼). Each run begins with a rough one in PBEsol, which in a charged cell gives a BRMIX warning, as it starts from neutral atoms. Every run is a single point at a structure that r²SCAN relaxed in our DFT code, in a cell that a learned potential had quenched. A defect's structure is a minimum from a search about one site. It needn't be the lowest there, nor its charge the stable one. The cell has one defect for about 100 O, and a uniform background cancels any charge. Its O are matched to the perfect film's by the least movement, which also names any vacant site, and a distance from the defect is from the nearest of that site and its H. r²SCAN and LAK are meta-GGAs, and HSE06 is a screened hybrid. A hyperfine coupling, as ESR or ENDOR sees it, is between the cell's one unpaired electron and a nucleus, with the atoms at rest, scalar relativity and no spin–orbit coupling. It has an isotropic (Fermi contact) part and a dipolar one, and its principal values include both. The core's polarisation is included for O, and left out for the metals. The nuclear g-factors are 5.586 for ¹H, −0.758 for ¹⁷O, 1.231 for ¹¹⁵In, 1.344 for ⁶⁹Ga and 0.350 for ⁶⁷Zn, from PySCF's table. An atom's spin is that within its own sphere, so the atoms' spins add up to less than one, and H's small sphere holds only about 37% of a neutral H atom's. The spread is the share of the atoms over which the spin lies, by the participation ratio of their spins' sizes. The pattern's standard deviation is that in field of all the ESR lines together, resolved splittings included, from the couplings of all the cell's In, Ga and H, taken as those isotopes, over all directions, at a g of 2 and in a much greater field. It isn't one line's width, and where one nucleus gives most of it, ESR may see separate lines. In, Ga and Zn count as bonded to O within 2.65, 2.35 and 2.5 Å, and to H within 2.45, 2.2 and 2.25, and H to O within 1.3.", "film's_making": "The film is modelled by 8 cubic, periodic and stoichiometric cells of 168 atoms, with no surface and no hydrogen of their own. A learned potential cooled each from a melt, at 10 K/ps from 1,900 to 700 K, in a swollen box that it then released, which left it less dense, with wider voids. r²SCAN relaxed the cells to zero pressure, though a cube keeps a shear stress of about 1 GPa, and aged them: it put a vacancy (neutral, and +2) or a proton at each O, or a hydride beside each metal atom, relaxed, undid that and relaxed again, and kept any form that was over 0.04 eV lower with no O–O or metal–metal bond. A wider search can still find lower ones. A sputtered or ALD film isn't made so, and its structure may differ.", "known_errors": "Such a form is almost never the stable one, and many sites have none. Of about 2,100, 99% lay over the mean of the two neighbouring charges in HSE06, and a neutral H atom by 1.7 to 3.2 eV. In eight small radicals in r²SCAN, each element's largest principal values were on average within 3% of those of PySCF with all electrons. In another, whose spin lies in a p orbital of O, r²SCAN's isotropic part there was 50% too large, and HSE06's 4%. At a Zn with spin in its d shell, the core's term that is left out can exceed the isotropic coupling. In six defects' cells in r²SCAN, four k-points moved the largest isotropic coupling by at most 3%, though in three the gap closed, so a larger cell, which wasn't tried, might not hold the electron so. LAK's and HSE06's values are at r²SCAN's structure, and would differ at their own. No second code has repeated a film.", "lab_check": "Against the largest principal values at ten nuclei, of interstitial Zn in ZnSe, H in CaF₂, muonium in MgO and the radicals ZnH, GaO and InO, HSE06's median miss was 5%, with eight within 30%, which passes our bars of 15% and three quarters. r²SCAN's was 5%, and LAK's 6%. But the only Ga and In among them, in GaO and InO, were 46 and 68% too small in HSE06, 30 and 44% in r²SCAN, and 10 and 12% in LAK. We found no measured coupling of a vacancy, or in a film.", "series": "Hyperfine couplings: single H atoms in oxygen vacancies in amorphous InGaZnO₄ of low density (5.24 g/cm³)", "cell": {"name": "cell 3, site 140", "atoms_with_no_defect": "In24 Ga24 Zn24 O96", "side_Å": 13.47, "film's_density_g/cm³": 5.24}, "charge": "0", "hydrogen_is": "H on metal", "metals_about_the_vacant_site_in_the_perfect_film": "Ga2Zn", "atoms_within_4_Å_of_the_defect_or_described_below,_by_their_numbers_in_this_cell,_xyz_in_Å": "the vacant site: -0.50 -0.44 1.58; H 167: 0.00 0.00 0.00; Zn 70: 0.69 0.60 1.36; Zn 49: 0.71 -1.37 -0.74; Ga 34: -1.53 0.28 2.94; O 158: 1.70 -0.60 2.61; Ga 46: 1.19 -2.40 2.35; O 105: 2.36 -0.59 -1.37; O 133: -2.19 -1.32 3.64; O 159: 1.10 -2.75 0.62; O 117: -0.28 1.04 4.24; O 93: 1.22 2.33 1.76; O 118: -0.22 -2.35 -2.12; O 140: -2.93 1.47 3.00; In 14: 2.44 1.39 -1.97; O 144: 0.24 -2.99 3.80; Zn 51: 1.46 0.03 4.54; O 102: 0.66 1.87 -2.99; Zn 57: 0.49 2.93 3.43; O 111: 3.07 2.54 -0.30; Ga 44: -1.03 1.44 5.92; Ga 40: -3.19 -0.97 5.14", "electrons": "one more than O²⁻, OH⁻, H⁻ and H₂ need", "spin's_spread": {"r²SCAN": 0.031, "LAK": 0.032, "HSE06": 0.027}, "atom_with_the_most_spin_in_its_sphere": {"r²SCAN": "Ga 34", "LAK": "Ga 34", "HSE06": "Ga 34"}, "nuclei,_which_are_any_H_and_the_atoms_with_the_most_spin_or_contact_density": [{"nucleus": "¹H of atom 167", "neighbours_(and_how_many_O_each_metal_has)": "Zn at 1.64 Å (2 O), Zn at 1.71 Å (3 O); nearest O at 2.79 and 3.03 Å", "spin_in_s,_p_and_d": {"r²SCAN": "0.020 0.001 0.000", "LAK": "0.020 0.001 0.000", "HSE06": "0.018 0.001 0.000"}, "isotropic_coupling_MHz": {"r²SCAN": 79.6, "LAK": 80.6, "HSE06": 69.6}, "principal_values_MHz": {"r²SCAN": [75.9, 77.3, 85.7], "LAK": [77.0, 78.4, 86.5], "HSE06": [65.8, 66.8, 76.4]}}, {"nucleus": "⁶⁹Ga of atom 34", "neighbours": "O at 1.84, 1.86 and 1.96 Å; nearest metal Zn at 2.74 Å", "from_the_defect_Å": 1.85, "in_the_perfect_film": "O at 1.82, 1.82, 1.85 and 1.95 Å; nearest metal Ga at 3.03 Å", "moved_from_there_Å": 0.09, "spin_in_s,_p_and_d": {"r²SCAN": "0.135 0.126 0.004", "LAK": "0.138 0.123 0.002", "HSE06": "0.140 0.129 0.007"}, "isotropic_coupling_MHz": {"r²SCAN": 2602, "LAK": 2699, "HSE06": 2669}, "principal_values_MHz": {"r²SCAN": [2522, 2523, 2762], "LAK": [2614, 2616, 2866], "HSE06": [2585, 2587, 2835]}}, {"nucleus": "¹⁷O of atom 140", "neighbours_(and_how_many_O_each_metal_has)": "Ga at 1.84 Å (3 O), Ga at 1.85 Å (4 O), Zn at 2.13 Å (4 O)", "from_the_defect_Å": 3.4, "in_the_perfect_film": "Ga at 1.82 Å (4 O), Ga at 1.84 Å (4 O), Zn at 2.14 Å (4 O)", "moved_from_there_Å": 0.16, "spin_in_s,_p_and_d": {"r²SCAN": "0.005 0.055 0.000", "LAK": "0.005 0.061 0.000", "HSE06": "0.005 0.053 0.000"}, "isotropic_coupling_MHz": {"r²SCAN": -40.3, "LAK": -43.4, "HSE06": -38.6}, "principal_values_MHz": {"r²SCAN": [-28.9, -29.1, -63.0], "LAK": [-31.8, -32.1, -66.4], "HSE06": [-27.4, -27.9, -60.6]}}, {"nucleus": "⁶⁷Zn of atom 70", "neighbours": "O at 1.86 and 2.00 Å; H at 1.64 Å; nearest metal Ga at 2.74 Å", "from_the_defect_Å": 1.59, "in_the_perfect_film": "O at 1.86, 1.93, 2.03 and 2.12 Å; nearest metal Ga at 2.77 Å", "moved_from_there_Å": 0.5, "spin_in_s,_p_and_d": {"r²SCAN": "0.001 0.036 0.022", "LAK": "-0.001 0.035 0.021", "HSE06": "0.004 0.039 0.018"}, "isotropic_coupling_MHz": {"r²SCAN": 1.5, "LAK": -4.8, "HSE06": 10.5}, "principal_values_MHz": {"r²SCAN": [-6.0, -9.0, 19.5], "LAK": [-12.6, 13.7, -15.6], "HSE06": [0.2, 2.8, 28.6]}}, {"nucleus": "¹⁷O of atom 117", "neighbours_(and_how_many_O_each_metal_has)": "Ga at 1.88 Å (4 O), Ga at 1.96 Å (3 O), Zn at 2.02 Å (4 O), Zn at 2.20 Å (4 O)", "from_the_defect_Å": 3.05, "in_the_perfect_film": "Ga at 1.88 Å (4 O), Ga at 1.95 Å (4 O), Zn at 2.06 Å (4 O), Zn at 2.17 Å (4 O)", "moved_from_there_Å": 0.07, "spin_in_s,_p_and_d": {"r²SCAN": "0.007 0.050 0.000", "LAK": "0.007 0.051 0.000", "HSE06": "0.008 0.049 0.000"}, "isotropic_coupling_MHz": {"r²SCAN": -66.6, "LAK": -68.5, "HSE06": -68.4}, "principal_values_MHz": {"r²SCAN": [-56.4, -56.5, -86.8], "LAK": [-58.8, -58.9, -87.9], "HSE06": [-58.0, -58.3, -88.8]}}, {"nucleus": "⁶⁷Zn of atom 49", "neighbours": "O at 1.93, 1.94 and 1.98 Å; H at 1.71 Å; nearest metal Zn at 2.87 Å", "from_the_defect_Å": 1.71, "in_the_perfect_film": "O at 1.86, 1.89, 1.95 and 2.38 Å; nearest metal Zn at 2.85 Å", "moved_from_there_Å": 0.29, "spin_in_s,_p_and_d": {"r²SCAN": "0.006 0.009 0.004", "LAK": "0.006 0.009 0.004", "HSE06": "0.006 0.008 0.003"}, "isotropic_coupling_MHz": {"r²SCAN": 24.8, "LAK": 24.1, "HSE06": 23.8}, "principal_values_MHz": {"r²SCAN": [22.3, 23.1, 28.9], "LAK": [21.6, 22.4, 28.4], "HSE06": [21.7, 22.2, 27.4]}}, {"nucleus": "⁶⁹Ga of atom 44", "neighbours": "O at 1.81, 1.83, 1.85 and 1.88 Å; nearest metal Ga at 3.15 Å", "from_the_defect_Å": 4.76, "in_the_perfect_film": "O at 1.81, 1.84, 1.85 and 1.88 Å; nearest metal Zn at 3.15 Å", "moved_from_there_Å": 0.05, "spin_in_s,_p_and_d": {"r²SCAN": "0.003 0.003 0.002", "LAK": "0.003 0.003 0.002", "HSE06": "0.003 0.003 0.002"}, "isotropic_coupling_MHz": {"r²SCAN": 58.6, "LAK": 54.1, "HSE06": 51.3}, "principal_values_MHz": {"r²SCAN": [55.4, 56.2, 64.3], "LAK": [50.9, 51.5, 59.9], "HSE06": [48.2, 48.8, 56.9]}}, {"nucleus": "⁶⁹Ga of atom 40", "neighbours": "O at 1.80, 1.84, 1.85 and 1.86 Å; nearest metal In at 2.97 Å", "from_the_defect_Å": 4.5, "in_the_perfect_film": "O at 1.79, 1.82, 1.84 and 1.86 Å; nearest metal In at 2.99 Å", "moved_from_there_Å": 0.06, "spin_in_s,_p_and_d": {"r²SCAN": "0.003 0.003 0.001", "LAK": "0.003 0.003 0.001", "HSE06": "0.002 0.002 0.001"}, "isotropic_coupling_MHz": {"r²SCAN": 51.3, "LAK": 49.7, "HSE06": 42.7}, "principal_values_MHz": {"r²SCAN": [48.8, 49.1, 56.0], "LAK": [47.0, 47.2, 55.1], "HSE06": [40.3, 40.6, 47.1]}}], "ESR_pattern's_standard_deviation_mT": {"whole": {"r²SCAN": 104.2, "LAK": 108.0, "HSE06": 106.8}, "without_the_nucleus_that_adds_most": {"r²SCAN": 6.3, "LAK": 5.5, "HSE06": 5.0}}, "run_times": ["r²SCAN single point with spin, and hyperfine couplings, in VASP (168 atoms): 2,259 s on 16 vCPUs (AMD EPYC).", "LAK single point with spin, and hyperfine couplings, in VASP (168 atoms): 2,902 s on 16 vCPUs (AMD EPYC).", "HSE06 single point with spin, and hyperfine couplings, in VASP (168 atoms): 4,159 s on 32 vCPUs (AMD EPYC)."]}